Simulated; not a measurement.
{"formula": "CsMgH3", "space_group": "R-3m", "property": "point defect", "of": {"defect": "H vacancy", "site": ["H", "18h", 0.1362, 0.8638, 0.5591]}, "method": {"name": "HSE06 supercell at one k-point, with the atoms held where r²SCAN left them after a search in PBEsol, and corrected for its size", "program": "VASP 6.6.1, with our DFT code for the band gap and the permittivities, and pydefect 0.10.1 for the correction", "known_error": "Seven anion vacancies' levels were 0.5 eV from measured ones on average."}, "notes": ["Charges from +1 to −1 were calculated, in a supercell of 60 atoms whose images lie 10.3 Å apart. There, at one mean-value k-point, away from Γ, VASP relaxed seven defect structures with PBEsol, and then, with r²SCAN, the best at each charge that the defect held. A relaxation stops, often at its first step in the second functional, once it is predicted to gain under 4 meV more in the first or 8 meV in the second, and that gain is counted. One that runs out of steps may have up to 50 meV left. The size correction (after Kumagai and Oba) uses a static permittivity of 7.9. Of two sites it is on the one that is lowest at a charge of +1, by 0.31 eV in PBEsol. Its other charges were started only there, and on another site its levels may differ.", "The remaining notes are on the crystal's structure and ground state.", "The measured crystal that matches it was made under high pressure, and may be only metastable at normal pressure.", "The gap in r²SCAN is typically 20 to 30% too narrow, by our tests."], "caution": "Some of these results are doubtful; see the notes after them.", "values": {"host_band_gap_eV": 3.67, "stable_charges": [1, 0], "further_charges_may_be_stable": true, "transition_levels": [{"charges": "+1/0", "above_valence_band_eV": 2.89, "below_conduction_band_eV": 0.79}]}, "structure": {"cell": {"a": 6.232, "c": 22.249}, "sites": [["Cs", "3a", 0, 0, 0], ["Cs", "6c", 0, 0, 0.2132], ["Mg", "3b", 0, 0, 0.5], ["Mg", "6c", 0, 0, 0.3791], ["H", "9e", 0.5, 0, 0], ["H", "18h", 0.1362, 0.8638, 0.5591]], "relaxed_in": "r²SCAN", "starting_structure": "a measured one, of the deuterated compound, from the Crystallography Open Database"}, "ground_state": {"method": "r²SCAN", "program": "our DFT code", "energy_above_hull_meV_per_atom": 0, "magnetic_order": "none"}, "notes_on_the_results": {"notes": ["VASP then ran HSE06 on three of the defect's structures and on the perfect cell, with the atoms held. Those are the states that were stable in r²SCAN or might become so, and the hybrid hasn't tested any other charge. The valence-band top is the perfect cell's highest level, moved by r²SCAN's step from its k-point to the true top, and the gap of 3.7 eV is HSE06's by our DFT code.", "As the Fermi level rises through the gap, the defect's charge seems to go from +1 to 0. (+1/0) lies 2.89 eV above the valence-band top and 0.79 eV below the conduction-band bottom. No negative state was found to be stable in the gap (though the crossing (0/−1) lies only 0.33 eV inside the conduction band).", "Counting from the valence-band top, the study from r²SCAN's energies, in the same gap, has (+1/0) at 2.87 eV.", "At a charge of +1, its 2 nearest Mg (at first 1.97 to 2.01 Å away) move about 0.2 Å outwards. At a charge of 0, with one unpaired electron and 39% of the atoms' spin on two Mg, its 2 nearest Mg (at first 1.97 to 2.01 Å away) move about 0.05 Å outwards.", "The study in r²SCAN has these doubts, which the hybrid hasn't tested. A separate search, for the crystal's doping limits, found this defect lower, with a formation energy at the valence-band top of 4.34 eV at a charge of −1, though perhaps on another site. So a stable charge or a level may be missing or wrong here.", "HSE06 often makes so wide a gap too narrow, by a few tenths of an eV or, in the widest, by over 2 eV, so levels may lie further from one edge or both than is given, and one just inside the true gap may be missed.", "Another form of this crystal is 3 meV per atom lower, so this one may be unstable to a distortion that this supercell can't hold."]}, "run_times": {"this_property": ["Our DFT code, r²SCAN single point (15 atoms, 49 k-points): 6 s on 4 vCPUs (Intel Xeon).", "Our DFT code, HSE06 single point with band energies (15 atoms, 25 k-points, bands at 2 k-points): 21 s on 16 vCPUs (AMD EPYC).", "Our DFT code, r²SCAN single point with band energies (15 atoms, 108 k-points, bands at 4 k-points): 10 s on 4 vCPUs (Intel Xeon).", "Our DFT code, r²SCAN DFPT Γ-point phonons, permittivity and Born charges with their ground state (15 atoms, 49 k-points, further k-points of its own for the field's response): 17 s on 16 vCPUs (AMD EPYC).", "pydefect, finite-size charge corrections, 8 runs: 2 to 4 s each on 4 vCPUs, summing to 24 s.", "Its runs, timed or not, include those on the perfect crystal, and the semilocal search for the defect's structures."]}}